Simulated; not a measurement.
{"formula": "RbLi2ScSb2", "space_group": "P-3m1", "property": "spin–orbit splittings at the band edges", "method": {"name": "r²SCAN with spin–orbit coupling", "program": "dft", "known_error": "In our tests on 11 semiconductors with no atom heavier than tellurium, r²SCAN's split-off energies were typically 5% under the measured ones (in Carrier and Wei, arXiv:cond-mat/0403409), while its gaps are usually too narrow, and its spin splittings have had only one test against measurement (Sakano et al., arXiv:1205.3005)."}, "notes": ["The bands, and so the gap, were made self-consistent with spin–orbit coupling, with no atom moved.", "The crystal has an inversion, which with time reversal keeps every level twofold, so no band's spins are split.", "The remaining notes are on the crystal's structure and ground state.", "Without spin–orbit coupling, a narrow gap in r²SCAN+rVV10 of a compound of Sb, Te, Hg or Tl can be too wide as well as too narrow.", "With spin–orbit coupling a gap in r²SCAN+rVV10 is usually too narrow, so it needn't be nearer the real one than the gap without."], "structure": {"cell": {"a": 4.611, "c": 8.68}, "sites": [["Rb", "1a", 0, 0, 0], ["Li", "2d", "1/3", "2/3", 0.3301], ["Sc", "1b", 0, 0, 0.5], ["Sb", "2d", "1/3", "2/3", 0.6861]], "relaxed_in": "r²SCAN+rVV10", "starting_structure": "a calculated one, made by putting other elements into a structure from the Materials Project or the Crystallography Open Database and relaxing it with the learned potential PET-OMat"}, "values": {"r²SCAN_gap_without_the_coupling_eV": 0.64, "r²SCAN_gap_with_the_coupling_eV": 0.52, "valence_top_at": "Γ", "conduction_bottom_at": "M", "valence_spin_splitting_meV": 0, "valence_spin_splitting_coefficient_α_eV_Å": 0, "conduction_spin_splitting_meV": 0, "conduction_spin_splitting_coefficient_α_eV_Å": 0}, "ground_state": {"method": "r²SCAN+rVV10", "program": "dft", "energy_above_hull_meV_per_atom": 37, "magnetic_order": "none"}, "notes_on_the_results": {"notes": ["Without the coupling, neither edge is a threefold level that lies clear of the other bands, so no split-off energy is given."]}, "run_times": {"this_property": ["r²SCAN single point, 2 runs (6 atoms): 5 s (75 k-points) and 7 s (288 k-points) on 4 vCPUs (Intel Xeon).", "r²SCAN single point with band energies, 4 runs (6 atoms, 196 k-points): from 8 s (bands at 21 k-points) to 14 s (bands at 45 k-points) on 4 vCPUs (Intel Xeon), summing to 40 s.", "r²SCAN+SOC single point with band energies (6 atoms, 108 k-points, with a search for the band edges over many further k-points): 7 s on 16 vCPUs (Intel Xeon).", "Together these used 5.3 vCPU-minutes."]}}